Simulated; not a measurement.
{"formula": "Fe2NiAl", "space_group": "F-43m", "property": "relaxed structure and formation energy", "method": {"name": "r²SCAN", "program": "dft", "known_error": "On magnetic metals in our tests, it missed measured formation enthalpies by 0.08 eV per atom and volumes by 2% on average. Its competing phases and elements may have used any of our builds. Put on one zero, their energies agreed within 0.13 meV per atom in nine of ten, but about one magnetic run in fifty ended in another state."}, "notes": ["A learned potential took the relaxation's first steps, and DFT finished it. No distortion of lower symmetry was looked for, except any that an order of spins or orbitals brings, so the crystal may be unstable against one.", "The hull is built from a list of measured and predicted phases of these elements, in the same method. Most of those were relaxed by a learned potential and then loosely by DFT, which in a few left the potential's cell as it was.", "In our tests the cohesive energies of 22 transition metals missed by 0.4 eV per atom on average, and a compound carries its elements' errors in proportion.", "The states at the Fermi level are averaged over about 0.1 eV.", "A label such as Fe1 counts that element's sites, in the structure's order.", "The formation energy is relative to ferromagnetic bcc Fe, ferromagnetic fcc Ni and fcc Al.", "r²SCAN puts the magnetic metals Cr, Fe and Co too low in energy beside many of their compounds, so one that has been made can seem unstable, most of all where that element is among its competing phases. In our tests, the formation energies of CoSb, Co₂P, Zr₂Co, HfCo₂, FeGe, FeSi and Cr₃Si lay about 0.1 to 0.2 eV per atom above measured ones, but those of Pt's alloys with Cr or Fe (CrPt₃, FePt, FePt₃ and Fe₃Pt) lay about as far below.", "r²SCAN can give a metal moments that are too large, or that the real one lacks, and can choose the wrong order."], "structure": {"cell": {"a": 5.704}, "sites": [["Fe", "4a", 0, 0, 0], ["Fe", "4c", 0.25, 0.25, 0.25], ["Ni", "4b", 0.5, 0.5, 0.5], ["Al", "4d", 0.75, 0.75, 0.75]], "relaxed_in": "r²SCAN", "before_relaxation": {"source": "a calculated one from the Open Quantum Materials Database", "space_group": "F-43m", "cell": {"a": 5.708}, "sites": [["Fe", "4a", 0, 0, 0], ["Fe", "4c", 0.25, 0.25, 0.25], ["Ni", "4b", 0.5, 0.5, 0.5], ["Al", "4d", 0.75, 0.75, 0.75]]}}, "values": {"formation_energy_eV_per_atom": -0.288, "energy_above_hull_meV_per_atom": 50, "cohesive_energy_eV_per_atom": 4.68, "band_gap_eV": 0.0, "states_at_fermi_level_per_eV_per_atom": 0.31, "unenhanced_sommerfeld_coefficient_mJ_per_K2_per_mol_of_atoms": 0.73, "density_g_per_cm3": 7.06, "volume_Å3_per_atom": 11.6, "magnetic_order": "ferromagnetic", "kind_of_order_is_decided_in_this_method": true, "net_moment_μB_per_formula_unit": 5.07, "dimensions_of_bonding": 3, "is_polar": false, "nearest_neighbours_Å": {"Fe–Al": 2.47, "Fe–Fe": 2.47, "Fe–Ni": 2.47}, "neighbours": {"Fe1": "4 Fe at 2.47 Å, 4 Al at 2.47 Å and 6 Ni at 2.85 Å", "Fe2": "4 Ni at 2.47 Å, 4 Fe at 2.47 Å and 6 Al at 2.85 Å", "Ni": "10 Fe (4 at 2.47 and 6 at 2.85 Å) and 4 Al at 2.47 Å", "Al": "10 Fe (4 at 2.47 and 6 at 2.85 Å) and 4 Ni at 2.47 Å"}, "lowest_mixture_of_other_formulas": [{"formula": "NiAl", "space_group": "Pm-3m", "share_of_atoms": 0.5, "formation_energy_eV_per_atom": -0.676, "structure_is_from": "the Materials Project"}, {"formula": "Fe", "share_of_atoms": 0.5}], "energy_above_that_mixture_meV_per_atom": 50}, "measured": ["Measured: saturation moment per atom 1.115 μB (inverse Heusler, Hg2CuTi type, SQUID magnetometry)."], "notes_on_the_results": {"notes": ["Learned potentials relaxed some other structures of this formula and put them higher, and DFT didn't calculate them. The nearest is in space group Fm-3m, and is estimated to lie about 240 meV per atom higher.", "The relaxed crystal is itself among the listed phases, one from OQMD."]}, "run_times": {"relaxation_and_ground_state": ["The learned potential PET-OMat, first guess at the structure, which DFT may not use (4 atoms): 12 s on 4 vCPUs (Intel Xeon).", "r²SCAN single point, 15 runs: from 5 s (4 atoms, 1,024 k-points, light settings) to 43 s (16 atoms, 256 k-points, spin-polarised, light settings) on 4 vCPUs, summing to 4.3 min.", "r²SCAN single point (16 atoms, 256 k-points, spin-polarised, light settings): 13 s on 16 vCPUs (AMD EPYC).", "r²SCAN relaxation (4 atoms, 9×9×9 k-mesh, spin-polarised, 4 steps): 11 s on 4 vCPUs (AMD EPYC).", "r²SCAN relaxation, 3 runs (spin-polarised): from 10 s (8 atoms, 392 k-points, 6 steps) to 14 s (4 atoms, 17×17×17 k-mesh, 5 steps) on 16 vCPUs (AMD EPYC), summing to 36 s.", "r²SCAN single point (4 atoms, 1,024 k-points, spin-polarised, light settings): 18 s on 4 vCPUs (Intel Xeon).", "r²SCAN single point with band energies, 2 runs (4 atoms, 17×17×17 k-mesh, spin-polarised): 19 s (bands at 5 k-points) and 23 s (bands at 145 k-points) on 4 vCPUs.", "Together these used 36 vCPU-minutes."]}}